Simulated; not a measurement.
{"material": "amorphous Ge₁₈Nb₁₁La₇Te₆₄ oxide", "family": "optical oxide films and glasses", "design": {"base": "Te", "second": "La", "second_percent": 7, "third": "Ge", "third_percent": 18, "fourth": "Nb", "fourth_percent": 11}, "nominal_atomic_percent": {"Ge": 5.96, "La": 2.32, "Nb": 3.64, "O": 66.89, "Te": 21.19}, "method": "One cell of this glass, which learned potentials quenched from the melt and DFT then relaxed. One cell's values scatter about the glass's. Springs kept the hot anions from pairing. So fast a quench leaves more disorder than a real glass has, and the composition may really crystallise or unmix. VASP then calculated the cells in r²SCAN+rVV10 at one k-point, without spin. A cell counts as relaxed if no force is over 0.15 eV/Å. A learned potential proposes how the ions follow a strain or a field, and directions in which it slides are pinned. That can leave one cell's modulus a fifth too high. The moduli are Voigt's averages, an upper bound. Neighbours are counted within 1.32 times the cation's usual distance to its three nearest anions, and their means are over the cations. The mean bond length averages each kind of bond's median. The formation energy is from the elements' crystals and molecules, whose runs had their own cutoff and k-meshes, with no correction. The electrons' responses are plain r²SCAN's. The spectrum is of independent electrons on a finer mesh, with the empty bands raised by HSE06's shift. Tauc's line is fitted where α is 30,000 to 200,000 per cm, and no gap is given where it ends well below the cells' lowest transitions. The index is at 633 nm, from ε∞ in a finite field, with that spectrum's dispersion.", "check_against_measurements": {"summary": "Against measurements on dense films and bulk glasses of oxides and oxynitrides, this method's mean error, and its root-mean-square error in a change, were: density 1% low and 5% (45 cases); Young's modulus 18% low and 21% (29 cases); index 1% high and 3% (34 cases); dielectric constant κ 3% low and 37% (76 cases); Tauc gap 13% low and 23% (31 cases, and 1 with no value). Over amorphous materials of all sorts, they were 1% high and 2% for 50 bond lengths, and 1% high and 13% for 53 coordination numbers. No formation energy or thermal conductivity was compared.", "properties": {"density": {"bar": "met", "least_change_taken_as_resolved": "12%"}, "Young's modulus": {"bar": "missed, with an error in a change of 21% (23% among films), against a bar of 11% and 64% for predicting no change", "least_change_taken_as_resolved": "26%"}, "refractive index": {"bar": "missed, with an error in a change of 4.1% among films, against a bar of 3.5% and 19% for predicting no change", "least_change_taken_as_resolved": "7%"}, "dielectric constant κ": {"bar": "missed, with an error in a change of 37% (45% among films), against a bar of 15% and 90% for predicting no change", "least_change_taken_as_resolved": "57%"}, "Tauc gap": {"bar": "missed, with an error in a change of 23%, against a bar of 9% and 39% for predicting no change", "least_change_taken_as_resolved": "26%"}, "mean bond length": {"bar": "missed, with an error in a change of 2.7% among films, against a bar of 2% and 22% for predicting no change", "least_change_taken_as_resolved": "4%"}, "mean coordination number": {"bar": "missed, with an error in a change of 13% (15% among films), against a bar of 10% and 69% for predicting no change", "least_change_taken_as_resolved": "17%"}}}, "atoms_in_the_cell": {"Ge": 6, "La": 2, "Nb": 4, "O": 67, "Te": 21}, "density_g_per_cm3": 5.297, "youngs_modulus_gpa": 49.837, "mean_coordination": 4.606, "mean_bond_length_angstrom": 1.995, "formation_energy_ev_per_atom": -1.602, "static_dielectric_constant": 19.617, "refractive_index": 2.086, "tauc_gap_ev": 3.77, "bulk_modulus_gpa": 32.625, "shear_modulus_gpa": 20.008, "electronic_dielectric_constant": 4.134, "hse06_gap_between_levels_at_gamma_ev": 3.916, "failures": [], "structure_from_the_learned_potential": {"cubic_cell_side_angstrom": 11.356, "positions_angstrom": {"Ge": [[2.562, 6.843, 9.574], [10.167, 4.157, 6.21], [6.379, 10.754, 3.038], [6.756, 6.303, 2.507], [9.665, 9.426, 5.058], [3.082, 1.235, 10.791]], "La": [[10.867, 2.047, 9.381], [6.984, 2.996, 4.345]], "Nb": [[3.28, 0.181, 2.245], [3.27, 3.606, 2.958], [0.07, 10.619, 3.165], [8.545, 4.069, 0.515]], "O": [[6.866, 9.728, 4.389], [4.258, 9.855, 6.183], [2.895, 4.164, 4.781], [3.333, 4.779, 7.24], [4.469, 1.858, 9.772], [3.664, 6.719, 5.16], [10.938, 10.211, 1.341], [7.55, 1.847, 0.382], [9.467, 10.024, 3.416], [6.329, 9.966, 1.485], [8.636, 1.202, 9.291], [1.9, 10.419, 3.287], [1.823, 9.926, 7.485], [6.7, 4.877, 1.437], [5.836, 3.745, 6.361], [3.596, 5.535, 2.515], [4.972, 3.11, 3.146], [5.139, 6.542, 10.781], [2.707, 5.316, 10.462], [0.896, 3.694, 3.134], [0.036, 0.816, 7.276], [0.471, 4.402, 9.275], [9.346, 3.124, 7.393], [1.914, 2.449, 10.203], [8.213, 10.013, 9.146], [7.283, 0.879, 2.982], [2.979, 10.964, 10.0], [0.176, 10.958, 9.659], [1.362, 6.56, 3.83], [3.847, 7.114, 8.379], [8.753, 10.907, 0.308], [4.171, 1.104, 0.858], [10.002, 2.618, 0.416], [1.724, 0.46, 0.667], [7.106, 4.444, 10.479], [7.029, 7.472, 1.017], [1.108, 5.937, 1.129], [5.708, 11.248, 8.288], [0.622, 3.968, 6.03], [9.684, 7.708, 5.267], [9.442, 7.8, 8.165], [8.791, 10.43, 6.204], [10.115, 2.816, 4.897], [5.369, 7.416, 2.961], [0.99, 7.058, 8.794], [9.247, 3.978, 9.809], [4.698, 11.125, 3.406], [3.25, 1.041, 7.245], [10.505, 5.65, 7.2], [6.309, 8.198, 7.994], [8.501, 3.206, 2.364], [5.762, 9.154, 10.392], [10.972, 7.91, 2.168], [2.947, 8.306, 10.445], [2.647, 1.708, 3.186], [7.547, 5.326, 7.856], [3.219, 9.83, 1.188], [6.52, 0.894, 5.777], [11.347, 9.996, 5.079], [9.52, 5.501, 0.834], [11.198, 1.066, 3.231], [5.124, 4.411, 8.964], [9.808, 8.339, 10.805], [2.906, 3.529, 1.041], [6.636, 5.388, 4.119], [8.998, 4.99, 5.118], [8.245, 7.029, 3.26]], "Te": [[1.4, 4.125, 11.327], [5.254, 4.714, 10.971], [6.805, 10.46, 6.218], [2.749, 10.897, 6.102], [7.479, 0.176, 10.355], [11.264, 10.417, 7.876], [5.35, 8.356, 0.772], [7.803, 3.606, 8.584], [2.145, 5.497, 5.93], [4.724, 8.932, 8.692], [8.931, 1.387, 1.669], [10.716, 5.981, 9.036], [9.454, 8.92, 1.226], [3.365, 7.196, 3.345], [1.803, 9.964, 11.182], [7.997, 6.619, 5.136], [4.978, 1.589, 7.972], [0.608, 2.451, 4.531], [5.299, 5.309, 7.263], [11.291, 6.055, 2.604], [8.162, 8.144, 9.447]]}}, "structure_relaxed_by_dft": {"cubic_cell_side_angstrom": 11.488, "positions_angstrom": {"Ge": [[2.634, 6.926, 9.761], [10.302, 4.29, 6.284], [6.435, 10.894, 2.966], [6.86, 6.389, 2.472], [9.734, 9.546, 5.116], [3.077, 1.193, 10.968]], "La": [[11.011, 2.105, 9.501], [7.109, 3.024, 4.352]], "Nb": [[3.272, 0.197, 2.308], [3.333, 3.634, 3.003], [0.024, 10.823, 3.248], [8.671, 4.101, 0.484]], "O": [[6.937, 9.897, 4.349], [4.041, 9.809, 6.442], [2.902, 4.199, 4.807], [3.484, 4.84, 7.241], [4.449, 1.814, 9.892], [3.774, 6.706, 5.138], [11.034, 10.321, 1.434], [7.644, 1.855, 0.298], [9.566, 10.115, 3.453], [6.388, 10.081, 1.422], [8.809, 1.197, 9.38], [1.858, 10.638, 3.349], [1.608, 9.984, 7.713], [6.78, 4.969, 1.378], [6.049, 3.848, 6.436], [3.65, 5.571, 2.516], [5.04, 3.16, 3.22], [5.217, 6.583, 10.916], [2.769, 5.342, 10.589], [0.892, 3.746, 3.144], [11.478, 0.819, 7.438], [0.505, 4.405, 9.361], [9.477, 3.247, 7.477], [1.916, 2.443, 10.404], [8.391, 10.118, 9.279], [7.33, 0.899, 2.885], [2.99, 11.031, 10.199], [0.079, 11.136, 9.842], [1.411, 6.629, 3.828], [3.89, 7.251, 8.537], [8.826, 11.073, 0.299], [4.178, 1.101, 0.903], [10.101, 2.623, 0.388], [1.765, 0.423, 0.733], [7.229, 4.505, 10.57], [7.12, 7.575, 1.0], [1.118, 5.966, 1.155], [5.786, 0.036, 8.275], [0.615, 4.11, 6.003], [9.72, 7.83, 5.348], [9.741, 7.938, 8.392], [8.798, 10.543, 6.242], [10.218, 2.932, 4.96], [5.443, 7.449, 2.971], [1.069, 7.061, 8.928], [9.373, 4.023, 9.908], [4.751, 11.235, 3.385], [3.14, 0.884, 7.489], [10.67, 5.744, 7.328], [6.33, 8.387, 7.93], [8.542, 3.206, 2.305], [5.883, 9.178, 10.451], [11.088, 7.943, 2.156], [2.928, 8.335, 10.74], [2.693, 1.756, 3.239], [7.642, 5.406, 7.996], [3.213, 9.909, 1.279], [6.703, 0.961, 5.695], [11.407, 10.162, 5.14], [9.631, 5.526, 0.844], [11.261, 1.138, 3.303], [5.224, 4.458, 9.063], [9.927, 8.448, 11.017], [2.95, 3.566, 1.075], [6.818, 5.427, 4.071], [9.139, 5.138, 5.184], [8.337, 7.155, 3.264]], "Te": [[1.49, 4.164, 11.478], [5.394, 4.763, 11.091], [6.85, 10.669, 6.156], [2.57, 10.904, 6.348], [7.628, 0.194, 10.423], [11.222, 10.587, 8.1], [5.456, 8.46, 0.688], [7.944, 3.673, 8.672], [2.282, 5.571, 5.973], [4.808, 9.043, 8.708], [8.995, 1.383, 1.603], [10.943, 6.003, 9.159], [9.61, 8.993, 1.353], [3.489, 7.233, 3.335], [1.862, 10.017, 11.395], [8.069, 6.702, 5.118], [4.841, 1.62, 8.071], [0.565, 2.558, 4.572], [5.471, 5.36, 7.378], [11.483, 6.088, 2.646], [8.436, 8.27, 9.636]]}}, "run_times": ["melt and quench on the learned potential PET-MAD-S 1.6 (with VASP's single points, to correct its pressure), 6 runs (99 to 102 atoms): 4,005 to 7,535 s each on 4 vCPUs (Intel Xeon).", "r²SCAN+rVV10 relaxation in VASP, 6 runs (99 to 102 atoms): 1,220 to 4,174 s each on 16 vCPUs (AMD EPYC, Intel Xeon).", "r²SCAN response to a field in VASP, 4 runs (99 to 100 atoms): 1,862 to 4,398 s each on 16 vCPUs (AMD EPYC, Intel Xeon).", "r²SCAN+rVV10 force constants in VASP, 4 runs (99 to 100 atoms): 1,294 to 1,734 s each on 16 vCPUs (AMD EPYC).", "r²SCAN+rVV10 elastic constants in VASP, 6 runs (99 to 102 atoms): 1,435 to 2,657 s each on 16 vCPUs (AMD EPYC, Intel Xeon).", "HSE06 levels in VASP, 4 runs (99 to 100 atoms): 318 to 396 s each on 16 vCPUs (AMD EPYC, Intel Xeon).", "r²SCAN optical spectrum in VASP, 4 runs (99 to 100 atoms): 735 to 1,150 s each on 16 vCPUs (Intel Xeon)."]}